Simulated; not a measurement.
{"formula": "Al2O3", "space_group": "Ia-3", "property": "dielectric response", "method": {"name": "r²SCAN perturbation theory, at 0 K", "program": "dft", "known_error": "In our tests against measurements, in r²SCAN, electronic permittivities of main-group and closed-shell compounds were typically 4% too high (65 crystals), and static ones under 20 were 4% off (85, mostly measured at room temperature)."}, "notes": ["The indices and the reflectance, at normal incidence, hold well below the gap and above the vibrations, and the polarisability is by Clausius and Mossotti's relation.", "Tensors have x along a and y in the plane of a and b, and a Born tensor is that of the atom at its site's listed position, with a row for each direction of the field. An element's sites are numbered in the structure's order.", "The listed frequencies are harmonic, at Γ and transverse, with each degenerate set given once. Stability away from Γ wasn't calculated.", "The remaining notes are on the crystal's structure and ground state.", "The gap in r²SCAN is typically 20 to 30% too narrow, by our tests."], "structure": {"cell": {"a": 8.886}, "sites": [["Al", "8a", 0, 0, 0], ["Al", "24d", 0.2877, 0, 0.25], ["O", "48e", 0.0903, 0.1391, 0.6361]], "relaxed_in": "r²SCAN", "starting_structure": "a calculated one from the Alexandria database"}, "values": {"static_permittivity": 9.53, "electronic_permittivity": 3.04, "ionic_permittivity": 6.49, "refractive_index": 1.74, "principal_refractive_indices": [1.743, 1.743, 1.743], "birefringence": 0.0, "reflectance_below_the_gap": 0.073, "electronic_polarisability_Å3_per_formula_unit": 4.23, "static_permittivity_tensor": [[9.53, 0, 0], [0, 9.53, 0], [0, 0, 9.53]], "electronic_permittivity_tensor": [[3.04, 0, 0], [0, 3.04, 0], [0, 0, 3.04]], "born_charges_e": [{"site": "Al1", "mean": 2.93, "tensor": [[2.93, -0.17, -0.17], [-0.17, 2.93, -0.17], [-0.17, -0.17, 2.93]]}, {"site": "Al2", "mean": 2.93, "tensor": [[2.88, 0, 0], [0, 2.86, 0.11], [0, 0.15, 3.05]]}, {"site": "O", "mean": -1.95, "tensor": [[-1.85, 0.04, 0.09], [0.02, -1.87, -0.12], [0.07, -0.08, -2.13]]}], "infrared_active_frequencies_cm-1": [267, 280, 333, 352, 380, 399, 417, 456, 474, 514, 551, 620, 643, 694, 733, 774], "permittivity_that_each_adds": [0.05, 0.01, 0.31, 0.71, 0.02, 0.02, 1.11, 0.16, 1.21, 0.05, 2.7, 0.03, 0.01, 0.0, 0.02, 0.05], "other_optical_frequencies_cm-1": [247, 273, 279, 281, 298, 320, 325, 373, 383, 388, 403, 412, 418, 432, 435, 467, 489, 503, 553, 577, 604, 604, 611, 644, 675, 676, 717, 747, 755, 759, 796, 824], "highest_polar_longitudinal_frequency_cm-1": 886}, "measured": ["Measured on Al2O3 (phase not stated): electronic permittivity 3.1 (from n squared).", "Measured on Al2O3 (phase not stated): electronic permittivity 3.1.", "Measured on Al2O3 (phase not stated): electronic permittivity 3.13.", "Measured on Al2O3 (corundum, R-3c): highest zone-centre phonon 751 cm⁻¹ (ceramic, Raman backscattering).", "Measured on Al2O3 (phase not stated): refractive index 1.768 (wavelength and polarisation not clearly stated).", "Measured on Al2O3 (phase not stated): refractive index 1.8 (at 589 nm).", "Measured on Al2O3 (phase not stated): refractive index 1.76 (at 760 nm).", "Measured on Al2O3 (phase not stated): size of the birefringence 0.008.", "Measured on Al2O3 (corundum, R-3c): size of the birefringence 0.008 (ruby and sapphire varieties).", "Measured on Al2O3 (corundum, R-3c): size of the birefringence 0.008 (single crystal, visible).", "Measured on Al2O3 (α, R-3c): static permittivity 9.9 (ceramic, at 1 GHz).", "Measured on Al2O3 (phase not stated): static permittivity 9.4 (ceramic, 293 K).", "Measured on Al2O3 (corundum, R-3c): static permittivity 9.8 (possibly at 500 C)."], "ground_state": {"method": "r²SCAN", "program": "dft", "energy_above_hull_meV_per_atom": 40, "magnetic_order": "none"}, "notes_on_the_results": {"notes": ["Of the 6.49 that the ions add to the mean permittivity, 2.70 comes from the vibration at 551 cm⁻¹ (kinetic energy 50% Al and 50% O), 1.21 from that at 474 cm⁻¹ (56% Al and 44% O) and 1.11 from that at 417 cm⁻¹ (51% O and 49% Al). The lowest vibration that adds 0.1 or more is at 333 cm⁻¹ (73% Al and 27% O), and adds 0.31. The polar vibrations' mean frequency, weighted by what each adds and taken over inverse squares, is 457 cm⁻¹.", "The lowest optical vibration's kinetic energy is 75% O and 25% Al, and the highest one's 83% O and 17% Al.", "The structure's symmetry forbids piezoelectricity.", "The remaining notes are on the crystal's structure and ground state.", "The crystal lies 40 meV per atom above another structure of this formula, a measured one (COD 2300448) in space group R-3c."]}, "run_times": {"this_property": ["r²SCAN DFPT Γ-point phonons, permittivity and Born charges with their ground state (40 atoms, 3×3×3 k-mesh, further k-points of its own for the field's response): 41 s on 16 vCPUs (Intel Xeon)."]}}